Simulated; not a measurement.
{"formula": "BaTiO3", "space_group": "R3m", "property": "point defect", "of": {"defect": "Co on Ba's site"}, "method": {"name": "HSE06 supercell at one k-point, with the atoms relaxed from where r²SCAN left them after a search in PBEsol, and corrected for its size", "program": "VASP 6.6.1, with our DFT code for the band gap and the permittivities, and pydefect 0.10.1 for the correction", "known_error": "Twelve levels of V to Ni in five semiconductors, none an oxide or halide, lay 0.2 eV too near the valence band on average and up to 0.75; those tests had no relaxation in the hybrid. This method failed a later check on 3d metals on a host atom's site, though it would have passed without the cases in Ge. It missed 10 of 29 measured levels, and we allowed at most a fifth. With each missed one put at a band edge, it was off by 22% of the gap on average, and a guess of mid-gap by 22%. That leaves out 16 more, which it hadn't settled or hadn't been run for. Of the 14 in hosts other than Ge it missed 1, and was off by 9%, against that guess's 22%."}, "notes": ["Charges from +3 to −1 were calculated, in a supercell of 60 atoms whose images lie 9.8 Å apart. There, at one mean-value k-point, away from Γ, VASP relaxed 45 defect structures with PBEsol, and then, with r²SCAN, the best at each charge that the defect held. A relaxation stops, often at its first step in the second functional, once it is predicted to gain under 4 meV more in the first or 8 meV in the second, and that gain is counted. One that runs out of steps may have up to 50 meV left. The size correction (after Kumagai and Oba) uses a static permittivity of 24 to 46 by axis.", "The remaining notes are on the crystal's structure and ground state.", "The gap in r²SCAN is typically 20 to 30% too narrow, by our tests."], "caution": "Some of these results are doubtful; see the notes after them.", "values": {"stable_charges": null, "transition_levels": null}, "structure": {"cell": {"a": 5.68, "c": 6.994}, "sites": [["Ba", "3a", 0, 0, 0], ["Ti", "3a", 0, 0, 0.4865], ["O", "9b", 0.1635, 0.8365, 0.3496]], "relaxed_in": "r²SCAN", "starting_structure": "a measured one from the Crystallography Open Database"}, "ground_state": {"method": "r²SCAN", "program": "our DFT code", "energy_above_hull_meV_per_atom": 0, "magnetic_order": "none"}, "notes_on_the_results": {"notes": ["VASP then relaxed the perfect cell and five of the defect's structures in HSE06, on the same lattice. The perfect cell's atoms moved by up to 0.03 Å, which gained 0.14 eV, and the defect's structures were given the same moves beforehand. The valence-band top is the perfect cell's highest level, moved by r²SCAN's step from its k-point to the true top. The gap of 4.20 eV is HSE06's by our DFT code on r²SCAN's structure, plus the 0.24 eV by which relaxing widened it at the cell's k-point.", "With r²SCAN, VASP also ran the states that are stable or nearly so in a larger supercell, of 130 atoms whose images lie 12.7 Å apart, but not every run there finished and came to rest. So they all keep the first cell's energies.", "Its levels in HSE06 aren't settled, since not every run finished soundly.", "Counting from the valence-band top, the study from r²SCAN's energies, in HSE06's gap of 3.96 eV on r²SCAN's structure, has (+2/+1) at 1.38 eV; (+1/0) at 1.53 eV; (0/−1) at 3.38 eV.", "These further numbers aren't settled. By HSE06's own states, at +2, +1, 0 and −1, (+2/+1) lies 0.86 eV above the valence-band top, (+1/0) lies 1.24 eV above the valence-band top and (0/−1) lies 0.44 eV below the conduction-band bottom.", "This defect has settled charges or levels only in r²SCAN, so no other functional confirms them."]}, "run_times": {"this_property": ["Our DFT code, r²SCAN single point, 2 runs (5 atoms): 6 s (128 k-points) and 8 s (9×9×9 k-mesh) on 4 vCPUs (AMD EPYC).", "Our DFT code, HSE06 single point with band energies (5 atoms, 128 k-points, bands at 2 k-points): 14 s on 16 vCPUs (AMD EPYC).", "Our DFT code, r²SCAN single point with band energies (5 atoms, 250 k-points, bands at 4 k-points): 6 s on 4 vCPUs (AMD EPYC).", "Our DFT code, r²SCAN DFPT Γ-point phonons, permittivity and Born charges with their ground state (5 atoms, 128 k-points, further k-points of its own for the field's response): 19 s on 4 vCPUs (AMD EPYC).", "pydefect, finite-size charge corrections, 51 runs: 1 to 4 s each on 4 vCPUs (AMD EPYC), summing to 95 s.", "Its runs, timed or not, include those on the perfect crystal, and the semilocal search for the defect's structures."]}}